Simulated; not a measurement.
{"formula": "Na2ScReO6", "space_group": "R-3", "property": "refractive index and optical absorption", "method": {"name": "r²SCAN by independent particles, moved to HSE06's gap, without excitons, local fields, phonons or spin–orbit coupling", "program": "dft", "known_error": "In our tests on 54 crystals with direct gaps over 1.2 eV, it missed the refractive index measured below the gap by 3% on average, while Abbe numbers were about a quarter too high, and absorption near the edge was often only half the measured."}, "notes": ["If p, d or f levels of Re form a band edge, spin–orbit coupling mixes them, which can brighten a weak or forbidden transition, though not one that parity forbids.", "The onsets share the error of HSE06's gap. In our tests on 25 oxides of early transition metals to which it gave 2 to 4 eV, HSE06 missed the measured gap, mostly an edge of absorption, by 0.4 eV on average, and was usually too wide.", "Coordinates of k are in the reciprocal axes of the conventional cell.", "The remaining notes are on the crystal's structure and ground state.", "The gap in r²SCAN is typically 20 to 30% too narrow, by our tests."], "caution": "Some of these results are doubtful; see the notes after them.", "values": {"refractive_index_at_long_wavelengths": 2.3, "electronic_permittivity": 5.3, "refractive_index_at_589_nm": 2.47, "refractive_index_at_589_nm_by_polarisation": {"across c": 2.46, "along c": 2.49}, "birefringence_at_long_wavelengths": 0.019, "birefringence_at_589_nm": 0.033, "abbe_number": 9.5, "onset_of_direct_absorption_at_1_per_μm_eV": 3.23, "onset_above_band_gap_eV": 0.33, "onset_of_direct_absorption_at_10_per_μm_eV": 3.52, "direct_absorption_at_589_nm_per_μm": 0, "efficiency_of_an_ideal_solar_cell_0.5_μm_thick_by_direct_absorption_percent": 2.7}, "structure": {"cell": {"a": 5.482, "c": 13.49}, "sites": [["Na", "6c", 0, 0, 0.2528], ["Sc", "3a", 0, 0, 0], ["Re", "3b", 0, 0, 0.5], ["O", "18f", 0.0208, 0.4421, 0.2463]], "relaxed_in": "r²SCAN", "starting_structure": "a calculated one from the Alexandria database"}, "ground_state": {"method": "r²SCAN", "program": "dft", "energy_above_hull_meV_per_atom": 35, "magnetic_order": "none"}, "notes_on_the_results": {"notes": ["Every transition is moved up by 0.94 eV, which makes the least direct gap 2.92 eV, as in HSE06. That is also its band gap, to within 0.02 eV.", "The transition across r²SCAN's least direct gap, at the zone-boundary point k = (0, 0.5, 1), is forbidden or nearly so: its Kane energy 2|p|²/m is under 0.01 eV. The first transition at that point whose mean Kane energy is 1 eV or more lies 0.57 eV higher.", "Direct absorption that is under 1 per μm, but can still matter in a thick piece, begins at the least direct gap of 2.92 eV.", "The polarisations' onsets lie close together: their spread, from where one reaches 1 per μm to where all do, is 0.04 eV.", "Up to 10 eV, the mean ε₂, smoothed by 0.1 eV, has peaks of 12 at 4.6 eV, 1.5 at 6.7 eV and 3.6 at 7.3 eV.", "Sunlight (AM1.5G) offers 2.4 mA/cm² above the band gap of 2.91 eV, of which a film 500 nm thick on a mirror, with no reflection at its front, absorbs 1.1. With only the radiative loss of a perfect absorber with that gap, a film's efficiency would be 2.7%.", "Spin–orbit coupling, which is left out, narrows the least direct gap by 0.07 eV, and may move the onsets by as much."]}, "run_times": {"this_property": ["HSE06 single point with band energies (10 atoms, 98 k-points, bands at 3 k-points): 25 s on 16 vCPUs (Intel Xeon).", "r²SCAN single point with independent-particle optics (10 atoms, 5×5×5 k-mesh, 78 bands, k·p interpolation between the k-points): 30 s on 4 vCPUs (Intel Xeon).", "r²SCAN single point with independent-particle optics (10 atoms, 5×5×5 k-mesh, 1 k-point for the optics, 25 empty bands): 10 s on 4 vCPUs (Intel Xeon).", "Together these used 9.3 vCPU-minutes."]}}